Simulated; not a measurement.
{"formula": "SrCoAgGe", "space_group": "P4/nmm", "property": "magnetic ordering temperature, exchange couplings and magnons", "method": {"name": "r²SCAN linear response, with a classical Monte Carlo", "program": "The DFT code and UppASD 6.0.2"}, "notes": ["The spins are turned slightly, with all the electrons free to relax, and the energy is mapped on E = −Σ J e·e over pairs of unit vectors, so a positive J favours parallel spins.", "The model leaves out anisotropy, which can hold a collinear order against a small gain.", "The Curie–Weiss temperature is much rougher than an ordering temperature, and can have the wrong sign where couplings compete.", "A coupling's neighbours are the number of such pairs that an atom of its first site has, on average.", "The remaining notes are on the crystal's structure and ground state.", "r²SCAN puts the magnetic metals Cr, Fe and Co too low in energy beside many of their compounds, so one that has been made can seem unstable, most of all where that element is among its competing phases.", "r²SCAN can give a metal moments that are too large, or that the real one lacks, and can choose the wrong order."], "caution": "Some of these results are doubtful; see the notes after them.", "values": {"neel_temperature_K": null, "mean_field_temperature_K": null, "curie_weiss_temperature_K": -529, "model_keeps_the_order": false, "magnon_bandwidth_meV": null, "mean_spins_with_what_they_induce_μB": {"Co": 1.2}, "chief_couplings": [{"pair": "Co–Co", "distance_Å": 2.82, "neighbours": 2, "spins": "opposed", "J_meV": -57.3}, {"pair": "Co–Co", "distance_Å": 2.82, "neighbours": 2, "spins": "parallel", "J_meV": 12.4}, {"pair": "Co–Co", "distance_Å": 3.99, "neighbours": 4, "spins": "opposed", "J_meV": -15.8}, {"pair": "Co–Co", "distance_Å": 5.64, "neighbours": 2, "spins": "parallel", "J_meV": 8.1}, {"pair": "Co–Co", "distance_Å": 5.64, "neighbours": 2, "spins": "parallel", "J_meV": -7.3}, {"pair": "Co–Co", "distance_Å": 6.3, "neighbours": 4, "spins": "opposed", "J_meV": 1.2}, {"pair": "Co–Co", "distance_Å": 6.3, "neighbours": 4, "spins": "parallel", "J_meV": 0.8}, {"pair": "Co–Co", "distance_Å": 12.67, "neighbours": 4, "spins": "parallel", "J_meV": 0.24}, {"pair": "Co–Co", "distance_Å": 12.67, "neighbours": 4, "spins": "opposed", "J_meV": 0.11}, {"pair": "Co–Co", "distance_Å": 12.67, "neighbours": 8, "spins": "half opposed", "J_meV": 0.0}]}, "structure": {"origin_choice": 2, "cell": {"a": 3.987, "c": 10.994}, "sites": [["Sr", "2c", 0.25, 0.25, 0.2513], ["Co", "2a", 0.75, 0.25, 0], ["Ag", "2b", 0.75, 0.25, 0.5], ["Ge", "2c", 0.25, 0.25, 0.8881]], "relaxed_in": "r²SCAN", "starting_structure": "a calculated one from the Alexandria database"}, "ground_state": {"method": "r²SCAN", "program": "dft", "energy_above_hull_meV_per_atom": 124, "magnetic_order": "antiferromagnetic"}, "notes_on_the_results": {"notes": ["The state that began with all its spins parallel has lost its moments, and lies 11 meV per spin above this order in r²SCAN, which is far less than parallel spins do in the model. So its spins don't follow the model, and none of these values can be relied on.", "In this calculation it is a metal.", "All of one atom's couplings add up to: Co +213 meV. In such a sum each counts as positive where it favours this order. The model fades them out between 12 and 24 Å, and each sum is of the faded ones, though the chief couplings are given whole. Pairs that the crystal's symmetry relates have different couplings in this order, which no Heisenberg model on a rigid lattice would give. One cause may be that the order strains the cell, so that the pairs' lengths differ from those listed by up to 0.02 Å. The couplings are therefore averaged for all but the magnons, and then add up to: Co +67.7 meV. In the model, parallel spins lie 102 meV per spin above this order, with the structure held.", "Cooled in UppASD, the model ends in a spiral or canted state, 0.15 meV per spin below this order. That gain is 0.4% of the cooled state's energy. In that state the Co–Co pairs at 2.82 Å that are opposed in this order have a mean cosine of +0.66, and the Co–Co pairs at 2.82 Å that are parallel in this order have a mean cosine of −0.66.", "In a classical Monte Carlo (UppASD) the cooled state orders at 109 K, against 263 K in mean field. Since that state isn't the collinear order that was calculated, neither of its temperatures is given as a value. Couplings from small turns may not hold so far from the calculated order, so they suggest only that turning some spins would lower it. In one direction its order has next to no stiffness, since its layers or chains are hardly coupled or since couplings cancel, and a lone layer or chain of such spins never quite orders. So the Monte Carlo's figure is only an estimate: the temperature at which the order spreads across the finite sample that was simulated, or across one of its layers. Whether and where the real crystal orders would depend on its anisotropy and on quantum fluctuations, which are left out.", "The response is on a k-mesh of 243 points, with a smearing of 0.1 eV.", "A metal's distant couplings converge slowly. In our test on 142 metals of up to 16 atoms, by the force theorem, a k-mesh 1.5 times as fine, with the couplings faded out by 36 Å, changed the mean-field temperature by a median 1%. It changed those stiffnesses and magnon speeds that we would give as values by a median 3%, and one in ten by over 14%, and it reversed the order's stability against small turns in 9 of the metals.", "The remaining notes are on the crystal's structure and ground state.", "In its magnetic order, a distortion strains the crystal by up to 0.3%, which is averaged out in the structure that is given."]}, "run_times": {"this_property": ["r²SCAN single point (16 atoms, 48 k-points, spin-polarised, light settings): 31 s on 4 vCPUs (Intel Xeon).", "r²SCAN single point with exchange couplings (16 atoms, 243 k-points, spin-polarised): 7.6 min on 16 vCPUs (Intel Xeon).", "UppASD, classical Heisenberg Monte Carlo temperature scan with the model's ground state and spin waves (4 spins and 1,304 couplings per cell, supercells of some thousands of spins): 15 min on 2 vCPUs (AMD EPYC).", "Together these used 2.5 vCPU-hours."]}}